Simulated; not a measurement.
{"formula": "Sr2Zn2O2TeS", "space_group": "P3m1", "property": "Seebeck coefficient against doping and temperature", "of": {"carriers": "electrons"}, "method": {"name": "Boltzmann equation at a constant relaxation time, on HSE06's bands with spin–orbit coupling, as our own script fitted them to its levels and r²SCAN's", "program": "The DFT code and BoltzTraP2 26.3.1", "known_error": "In our tests on 16 doped crystals with gaps under 1 eV in r²SCAN, it missed 66 measured coefficients by 20 μV/K in the median, and nine in ten by under 70. Our checks add no k-points between the lines that a note describes, so a value can occasionally be off by several times what they show, above all where many bands cross near an edge, as in a supercell."}, "notes": ["Each mass is that of one parabolic band with as many electrons and the same conductivity or Seebeck coefficient.", "The values without an axis are for grains of all orientations side by side.", "While one sign of carrier conducts, the coefficient depends on how the relaxation time changes with energy, and not on its length. The second set of values has scattering in proportion to the density of states, which in doped crystals missed measurements by more, nearly always falling short, and sometimes had the wrong sign.", "The highest power factor is sought among the dopings of 10¹⁷ to 10²¹ per cm³ that give the coefficient the carriers' own sign, and leave the Fermi level within 0.5 eV of the gap.", "Doping only moves the Fermi level in the static crystal's bands, which is crude at 10²¹ per cm³. Phonon drag and polarons are left out, and whether the crystal can be so doped or so heated isn't calculated.", "The remaining notes are on the crystal's structure and ground state.", "The gap of an oxide of Zn, Cd, In or tetravalent Sn in r²SCAN is often half the real one.", "With spin–orbit coupling a gap in r²SCAN is usually too narrow, so it needn't be nearer the real one than the gap without."], "caution": "Some of these results are doubtful; see the notes after them.", "values": {"net_doping_per_cm3": [1e+18, 1e+19, 1e+20, 1e+21], "seebeck_coefficient_microvolt_per_K": {"300 K": [-344, -162, -51, null], "600 K": [-440, -248, -91, null], "900 K": [-494, -299, -123, null]}, "seebeck_coefficient_with_scattering_by_density_of_states_microvolt_per_K": {"300 K": [-293, -116, -33, null], "600 K": [-382, -193, -65, null], "900 K": [-440, -247, -93, null]}, "seebeck_coefficient_by_axis_microvolt_per_K": {"a": {"300 K": [-346, -165, -54, null], "600 K": [-445, -254, -96, null], "900 K": [-500, -305, -127, null]}, "c": {"300 K": [-331, -146, -11, null], "600 K": [-405, -210, -38, null], "900 K": [-444, -247, -63, null]}}, "conductivity_over_relaxation_time_1e18_per_ohm_m_s": {"300 K": [0.097, 0.95, 8.2, null], "600 K": [0.091, 0.89, 7.9, null], "900 K": [0.085, 0.84, 7.7, null]}, "conductivity_over_relaxation_time_by_axis_1e18_per_ohm_m_s": {"a": {"300 K": [0.12, 1.2, 11, null], "600 K": [0.12, 1.2, 11, null], "900 K": [0.11, 1.1, 11, null]}, "c": {"300 K": [0.043, 0.4, 1.9, null], "600 K": [0.033, 0.31, 1.7, null], "900 K": [0.026, 0.24, 1.5, null]}}, "undoped_seebeck_coefficient_microvolt_per_K": {"600 K": -95, "900 K": -99}, "undoped_seebeck_coefficient_with_scattering_by_density_of_states_microvolt_per_K": {"600 K": -498, "900 K": -314}, "undoped_seebeck_coefficient_by_axis_microvolt_per_K": {"a": {"600 K": -14, "900 K": -54}, "c": {"600 K": -1220, "900 K": -847}}, "undoped_conductivity_over_relaxation_time_1e18_per_ohm_m_s": {"600 K": 1.3e-05, "900 K": 0.0014}, "undoped_conductivity_over_relaxation_time_by_axis_1e18_per_ohm_m_s": {"a": {"600 K": 1.8e-05, "900 K": 0.002}, "c": {"600 K": 2.6e-06, "900 K": 0.00024}}, "undoped_carriers_of_each_sign_per_cm3": {"600 K": 78000000000000.0, "900 K": 9200000000000000.0}, "fermi_level_above_the_conduction_band_bottom_eV": {"300 K": [-0.04, 0.04, 0.22, null], "600 K": [-0.13, 0.0, 0.21, null], "900 K": [-0.25, -0.06, 0.19, null]}, "conductivity_mass_in_electron_masses": {"300 K": [0.29, 0.3, 0.35, null], "600 K": [0.31, 0.32, 0.36, null], "900 K": [0.33, 0.34, 0.37, null]}, "seebeck_mass_in_electron_masses": {"300 K": [0.31, 0.32, 0.37, null], "600 K": [0.33, 0.34, 0.35, null], "900 K": [0.34, 0.34, 0.33, null]}, "highest_power_factor_over_relaxation_time_1e10_W_per_m_K2_s": {"300 K": 2.6, "600 K": 7.4, "900 K": 12}, "doping_at_that_power_factor_per_cm3": {"300 K": 2e+19, "600 K": 5e+19, "900 K": 7e+19}, "seebeck_coefficient_at_that_power_factor_microvolt_per_K": {"300 K": -121, "600 K": -135, "900 K": -153}, "gap_of_these_bands_eV": 1.3}, "structure": {"cell": {"a": 4.063, "c": 11.906}, "sites": [["Sr", "1a", 0, 0, 0], ["Sr", "1b", "1/3", "2/3", 0.4688], ["Zn", "1c", "2/3", "1/3", 0.2556], ["Zn", "1c", "2/3", "1/3", 0.7865], ["O", "1c", "2/3", "1/3", 0.4139], ["O", "1c", "2/3", "1/3", 0.9453], ["Te", "1a", 0, 0, 0.6895], ["S", "1b", "1/3", "2/3", 0.1912]], "relaxed_in": "r²SCAN", "starting_structure": "a calculated one from the Open Quantum Materials Database"}, "ground_state": {"method": "r²SCAN", "program": "dft", "energy_above_hull_meV_per_atom": 26, "magnetic_order": "none"}, "notes_on_the_results": {"notes": ["The bands are r²SCAN's, corrected by a fit to HSE06's own levels at 38 k-points. Near the edges the fit misses a point that is left out of it by about 1 meV, on average.", "The bands have a gap of 1.30 eV, against a gap of 0.86 eV in r²SCAN with spin–orbit coupling.", "Within 0.3 eV of their bottom, the conduction bands have minima at Γ (one valley).", "The sums count the calculated bands' states within 1.2 eV of the band edges, with BoltzTraP2's limit on the Fermi function's argument (fd._FD_XMAX) set to 60. For the second set, our script finds the mean squared velocity at each energy in bins of 0.005 meV, on up to eight randomly shifted k-meshes.", "BoltzTraP2 interpolated the bands from 69 k-points that symmetry leaves distinct, and misses further points near the edges by about 1 meV. The crystal's lattice planes lie up to 11.9 Å apart, so each k-point near a band edge was put on a line of 12 across the zone, at right angles to those planes. As a check, the sums were repeated with lines of half as many, and with a Fourier series that is smoother from one line to the next, each time with other random shifts. That changes the given tables of Seebeck coefficients and conductivities by 1% or less, with a coefficient's size taken as at least 86 μV/K and at most 500.", "The undoped values hang on the gap, and the coefficient above all on the assumption that electrons and holes have the same relaxation time. At 600 and 900 K they hold only for a perfect crystal, since a real one's defects can outnumber so few carriers. At 300 K so few carriers cross the gap that they aren't given.", "A null Seebeck coefficient at one doping is where the Fermi level would lie over 0.5 eV beyond the gap, which wasn't calculated."]}, "run_times": {"this_property": ["r²SCAN+SOC single point with band energies, 3 runs (8 atoms, 72 k-points): from 8 s (bands at 15 k-points) to 12 s (bands at 28 k-points) on 16 vCPUs (AMD EPYC), summing to 32 s.", "r²SCAN+SOC single point with band energies (8 atoms, 72 k-points, bands at 7 k-points): 21 s on 4 vCPUs (Intel Xeon).", "Gaussian-process model of a hybrid's correction to the bands, 3 runs: 1 s each on 4 vCPUs (Intel Xeon), summing to 3 s.", "HSE06+SOC single point with band energies, 2 runs (8 atoms, 36 k-points, light settings): 1.8 min (bands at 12 k-points) and 2.1 min (bands at 19 k-points) on 16 vCPUs (AMD EPYC).", "r²SCAN+SOC single point with band energies (8 atoms, 72 k-points, bands at 21 k-points): 36 s on 16 vCPUs (Intel Xeon).", "BoltzTraP2, band interpolation and Boltzmann transport, 3 runs (8 atoms, 6 bands): from 9 s (57 irreducible k-points) to 12 s (69 irreducible k-points) on 4 vCPUs (AMD EPYC), summing to 32 s.", "BoltzTraP2, band interpolation and search for valleys (8 atoms, 6 bands, 54 irreducible k-points): 3 s on 4 vCPUs (AMD EPYC).", "Together these used 84 vCPU-minutes."]}}